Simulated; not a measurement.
{"formula": "EuCl2·2H2O", "space_group": "C2/c", "property": "relaxed structure and formation energy", "method": {"name": "r²SCAN+rVV10", "program": "dft", "known_error": "On layered crystals in our tests, it missed measured formation enthalpies by 0.08 eV per atom and volumes by 1.9% on average. Its competing phases and elements may have used any of our builds. Put on one zero, their energies agreed within 0.13 meV per atom in nine of ten, but about one magnetic run in fifty ended in another state."}, "notes": ["A learned potential took the relaxation's first steps, and DFT finished it. No distortion of lower symmetry was looked for, except any that an order of spins or orbitals brings, so the crystal may be unstable against one.", "The hull is built from a list of measured and predicted phases of these elements, in the same method. Most of those were relaxed by a learned potential and then loosely by DFT, which in a few left the potential's cell as it was.", "The formation energy leaves out zero-point energy, which matters with so much hydrogen.", "A label such as H1 counts that element's sites, in the structure's order.", "Our list of phases has no other structure of this formula, so none was compared.", "r²SCAN can make the volume of a compound of divalent Eu 5% too small.", "r²SCAN+rVV10 can choose the wrong magnetic order, or give one to a crystal that really has none."], "caution": "Some of these results are doubtful; see the notes after them.", "structure": {"cell": {"a": 11.59, "b": 6.316, "c": 6.597, "beta": 106.19}, "sites": [["Eu", "4e", 0, 0.2428, 0.25], ["O", "8f", 0.109, 0.0829, 0.9732], ["H", "8f", 0.1221, 0.1962, 0.8792], ["H", "8f", 0.1898, 0.0448, 0.0574], ["Cl", "8f", 0.1474, 0.4075, 0.6554]], "relaxed_in": "r²SCAN+rVV10", "before_relaxation": {"source": "a guess, made by putting other elements into another crystal's structure, and relaxing or resizing it with learned potentials", "space_group": "C2/c", "cell": {"a": 12.888, "b": 6.281, "c": 6.588, "beta": 113.28}, "sites": [["Eu", "4e", 0, 0.2414, 0.25], ["O", "8f", 0.1062, 0.0826, 0.9964], ["H", "8f", 0.1142, 0.2025, 0.9065], ["H", "8f", 0.1845, 0.0559, 0.0995], ["Cl", "8f", 0.1385, 0.412, 0.6862]]}}, "values": {"formation_energy_eV_per_atom": -1.682, "energy_above_hull_meV_per_atom": 0, "cohesive_energy_eV_per_atom": 3.91, "band_gap_eV": 1.31, "gap_is_direct": true, "least_direct_gap_eV": 1.31, "density_g_per_cm3": 3.71, "volume_Å3_per_atom": 12.88, "magnetic_order": "ferromagnetic", "kind_of_order_is_decided_in_this_method": false, "net_moment_μB_per_formula_unit": 7.0, "dimensions_of_bonding": 2, "is_polar": false, "nearest_neighbours_Å": {"O–H": 0.98, "H–Cl": 2.07, "Eu–O": 2.64}, "neighbours": {"Eu": "4 O (2 at 2.64 and 2 at 2.69 Å) and 4 Cl (2 at 2.93 and 2 at 2.96 Å) [EuO₄Cl₄ square antiprism]", "O": "2 H at 0.98 and 0.99 Å (104° apart) and 2 Eu at 2.64 and 2.69 Å (Eu–O–Eu 115°)", "H1": "1 O at 0.99 Å, facing 1 Cl at 2.07 Å (O–H···Cl 173°)", "H2": "1 O at 0.98 Å, facing 1 Cl at 2.29 Å (O–H···Cl 151°)", "Cl": "1 H at 2.07 Å (bonded to another atom) and 2 Eu at 2.93 and 2.96 Å (Eu–Cl–Eu 103°)"}, "lowest_mixture_of_other_formulas": [{"formula": "H2O", "space_group": "R-3", "share_of_atoms": 0.524, "formation_energy_eV_per_atom": -1.067, "structure_is_from": "the Materials Project"}, {"formula": "Eu6Cl13", "space_group": "C2/c", "share_of_atoms": 0.302, "formation_energy_eV_per_atom": -2.831, "structure_is_by_analogy": true}, {"formula": "Eu(OH)Cl·2H2O", "space_group": "P4/nmm", "share_of_atoms": 0.159, "formation_energy_eV_per_atom": -1.58, "structure_is_by_analogy": true}, {"formula": "H2", "space_group": "I4/mmm", "share_of_atoms": 0.016, "formation_energy_eV_per_atom": -0.004, "structure_is_from": "the Materials Project"}], "energy_above_that_mixture_meV_per_atom": -18}, "notes_on_the_results": {"notes": ["The lowest orders that were compared lie within 1 meV per magnetic atom of each other, so in this method the crystal would order only below about 10 K, if at all, unless other pairs of spins couple more strongly.", "Through its 4 O and 4 Cl, Eu shares edges with 4 Eu.", "The strongest bonds, judged by their lengths, form layers, and the shortest contact between those is H–Cl at 2.29 Å. Between atoms other than H it is O–Cl at 3.18 Å.", "The formation energy is relative to distorted bcc Eu (antiferromagnetic in r²SCAN+rVV10), O₂ molecules, H₂ molecules and Cl₂ molecules.", "The magnetic order is undecided, since the lowest states are too close to rank with confidence.", "The gap depends on the order: in r²SCAN+rVV10 and on the same k-points, another state, with opposed spins and no net moment, has a gap that is 0.11 eV wider.", "The band gap is direct, at Γ. Both edges of the gap belong to the majority spin. The valence bands are as high at the zone-boundary point k = (1, 0, 0), to within 0.01 eV. r²SCAN puts europium's filled 4f states too high, so the real gap may be much wider than r²SCAN's. Here k is in the reciprocal axes of the conventional cell."]}, "run_times": {"relaxation_and_ground_state": ["The learned potential PET-OMat, first guess at the structure, which DFT may not use (18 atoms): 9 s on 4 vCPUs (AMD EPYC).", "r²SCAN+rVV10 single point, 15 runs (spin-polarised): from 5 s (18 atoms, 48 k-points, light settings) to 15 s (36 atoms, 50 k-points, light settings) on 16 vCPUs (AMD EPYC), summing to 2.2 min.", "r²SCAN+rVV10 single point, 5 runs (18 atoms, spin-polarised, light settings): from 12 s to 15 s (both of those: 30 k-points) on 4 vCPUs (AMD EPYC), summing to 66 s.", "r²SCAN+rVV10 relaxation, 8 runs (spin-polarised): from 9 s (18 atoms, 48 k-points, 2 steps) to 39 s (36 atoms, 108 k-points, 2 steps) on 16 vCPUs (AMD EPYC), summing to 2.8 min.", "r²SCAN+rVV10 single point with band energies, 2 runs (18 atoms, 6×6×6 k-mesh, spin-polarised): 11 s (bands at 10 k-points) and 52 s (bands at 103 k-points) on 16 vCPUs.", "Together these used 1.7 vCPU-hours."]}}